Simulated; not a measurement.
{"formula": "La3Mg4In4", "space_group": "Immm", "property": "relaxed structure and formation energy", "method": {"name": "r²SCAN", "program": "dft", "known_error": "On alloys and other crystals with few anions or none in our tests, it missed measured formation enthalpies by 0.05 eV per atom and volumes by 1.5% on average. Its competing phases and elements may have used one too. Put on one zero, their energies agreed within 0.13 meV per atom in nine of ten, but about one magnetic run in fifty ended in another state."}, "notes": ["A learned potential took the relaxation's first steps, and DFT finished it. No distortion of lower symmetry was looked for, except any that an order of spins or orbitals brings, so the crystal may be unstable against one.", "The hull is built from a list of measured and predicted phases of these elements, in the same method. Most of those were relaxed by a learned potential and then loosely by DFT, which in a few left the potential's cell as it was.", "The states at the Fermi level are averaged over about 0.1 eV.", "A label such as La1 counts that element's sites, in the structure's order.", "The formation energy is relative to double hcp La, hcp Mg and tetragonal In.", "Our list of phases has no other structure of this formula, so none was compared."], "values": {"formation_energy_eV_per_atom": -0.523, "energy_above_hull_meV_per_atom": 0, "cohesive_energy_eV_per_atom": 3.09, "band_gap_eV": 0.0, "states_at_fermi_level_per_eV_per_atom": 0.32, "unenhanced_sommerfeld_coefficient_mJ_per_K2_per_mol_of_atoms": 0.76, "density_g_per_cm3": 5.36, "volume_Å3_per_atom": 27.4, "magnetic_order": "none", "dimensions_of_bonding": 3, "is_polar": false, "nearest_neighbours_Å": {"Mg–In": 2.89, "La–In": 3.4}, "neighbours": {"La1": "6 In (4 at 3.40 and 2 at 3.49 Å) and 8 Mg at 3.97 Å", "La2": "6 In (4 at 3.47 and 2 at 3.54 Å), 6 Mg (4 at 3.47 and 2 at 3.63 Å) and 1 La at 3.97 Å", "Mg": "4 In (1 at 2.89, 2 at 2.95 and 1 at 2.97 Å), 1 Mg at 2.99 Å and 5 La (2 at 3.47, 1 at 3.63 and 2 at 3.97 Å) [2 more Mg at 3.62 Å]", "In1": "2 Mg at 2.89 Å, 1 In at 2.93 Å and 6 La (2 at 3.40 and 4 at 3.47 Å)", "In2": "6 Mg (4 at 2.95 and 2 at 2.97 Å) and 3 La (1 at 3.49 and 2 at 3.54 Å)"}, "lowest_mixture_of_other_formulas": [{"formula": "LaMgIn", "space_group": "P-62m", "share_of_atoms": 0.545, "formation_energy_eV_per_atom": -0.542, "structure_is_by_analogy": true}, {"formula": "LaMg2In2", "space_group": "I4/mmm", "share_of_atoms": 0.455, "formation_energy_eV_per_atom": -0.46, "structure_is_from": "OQMD"}], "energy_above_that_mixture_meV_per_atom": -18}, "structure": {"cell": {"a": 4.863, "b": 7.7, "c": 16.102}, "sites": [["La", "2a", 0, 0, 0], ["La", "4j", 0.5, 0, 0.3766], ["Mg", "8l", 0, 0.3057, 0.3289], ["In", "4h", 0, 0.1905, 0.5], ["In", "4i", 0, 0, 0.2168]], "relaxed_in": "r²SCAN", "before_relaxation": {"source": "a calculated one from the Alexandria database", "space_group": "Immm", "cell": {"a": 4.874, "b": 7.718, "c": 16.094}, "sites": [["La", "2a", 0, 0, 0], ["La", "4j", 0.5, 0, 0.3761], ["Mg", "8l", 0, 0.3063, 0.3294], ["In", "4h", 0, 0.1915, 0.5], ["In", "4i", 0, 0, 0.2173]]}}, "notes_on_the_results": {"notes": ["The relaxed crystal is itself among the listed phases, one from Alexandria.", "No moments survive from a start with parallel spins."]}, "run_times": {"relaxation_and_ground_state": ["The learned potential PET-MAD, first guess at the structure, which DFT may not use (11 atoms): 16 s on 4 vCPUs (AMD EPYC).", "r²SCAN single point, 3 runs (11 atoms): from 18 s (135 k-points, light settings) to 28 s (45 k-points, spin-polarised) on 4 vCPUs (AMD EPYC), summing to 71 s.", "r²SCAN single point (11 atoms, 320 k-points): 11 s on 16 vCPUs (AMD EPYC).", "r²SCAN relaxation (11 atoms, 135 k-points, 5 steps): 12 s on 16 vCPUs (AMD EPYC).", "r²SCAN single point with band energies (11 atoms, 160 k-points, bands at 142 k-points): 14 s on 16 vCPUs (AMD EPYC).", "Together these used 16 vCPU-minutes."]}}